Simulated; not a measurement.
{"step": "CH2* → CH* + H*", "covered_by": "Si*, 12 in the cell, or 7.6 a nm²", "face": "IrSi(011)", "about": "Part of a network of reactions for the thermal atomic layer deposition of IrSi on itself. The slab was cut from the crystal at rev-vdW-DF2's lattice (a = 5.556, b = 3.295, c = 6.265 Å), and is 7.4 Å thick, with its lowest 50% of atoms held and Si outermost. In rev-vdW-DF2 it had the lowest surface energy, by only 1 to 3%, of 38 endings of 9 low-index faces that aren't polar, each in its smallest cell, at chemical potentials midway between those of the film's equilibria with its two neighbouring solids. In rev-vdW-DF2's tests of this slab with Cl, CO and an adatom, a finer k-mesh than the energies' moved an energy of adsorption by up to 0.03 eV (1.6%), and more held layers by 0.07 eV (4.1%), where the percentages are of those energies' mean size.", "method": "Plane-wave PAW DFT in our DFT code. rev-vdW-DF2 made the structures and vibrations, from starts that learned potentials proposed, and r²SCAN+rVV10, optB88-vdW and RPBE are single points on those structures. optB88-vdW is close kin to rev-vdW-DF2, so their agreement shows little. RPBE has no dispersion, so it binds large fragments too weakly, to the slab and to each other. A star marks what is adsorbed. Energies are electronic, with no zero-point energy unless they say so. PET-MAD ran with D3 dispersion. The slab is Ir48Si48, with its lowest 48 atoms held, in a cell of 1.57 nm² by 25 Å, with a dipole correction. Its k-mesh is 2×2 shifted for structures and 2×2 shifted for energies, which are extrapolated from a Gaussian smearing of 0.2 eV. Each energy had a search for lower electronic states. rev-vdW-DF2's also tested for a magnet, and the other methods have spin only where it found one. In a bond or a structure the slab's atoms are marked (s) and the layer's (l), and z is from the slab's highest atom under the layer alone. Atoms count as bonded within 1.22 times the sum of their covalent radii plus 0.1 Å, and hollows of different stacking aren't told apart. Wavenumbers are with the slab held still, so by the reduced mass the stretch of a bond to one of its atoms is too low, by up to about half where that atom is much the lighter. The layer is held still too, so the stretch of a heavy atom's bond to one of its light atoms can be several times too low. The layer serves as the surface. Its atoms stay near their places in the lowest arrangement found in which all touch the slab, and none of the slab's moves by over about 1.8 Å. Each energy is taken against that layer alone. Whatever the equation names is added to the whole layer. Whether such a layer would form, or last at a process's temperature, isn't tested here. Each reactant and product is at its lowest found, in a cell of its own with the whole layer.", "the_layer_alone_in_rev-vdW-DF2": {"copies_by_their_bonds": {"Si to 2 Ir and 1 Si": 8, "Si to 2 Ir": 4}, "contacts_of_bonding_length_between_copies": {"Si–Si": 12}}, "search": "The learned potential PET-MAD began 18 scans and 40 guesses with the bonds half made, and refined the lowest. DFT tried 2 of its lowest paths, and a lower one may exist. Moves between sites are taken to be faster than the step.", "known_errors": ["Against 15 barriers of small molecules on Ru, Rh, Ir and NiAl, derived from measurements (three are those of functionals that match molecular beams, one of them RPBE), the mean absolute error was 0.41 eV (46% of the mean size) in rev-vdW-DF2, 0.50 (55%) in r²SCAN+rVV10, 0.35 (39%) in optB88-vdW and 0.16 (18%) in RPBE. On average rev-vdW-DF2 put the 7 from the gas 0.56 eV (77%) too low, the 5 splittings on the surface 0.29 eV (31%) too low and the 3 recombinations 0.28 eV (22%) too high. In rev-vdW-DF2, 29 differences between them of over 0.2 eV (0.87 on average) were 58% off, and 86% had the right sign. So rev-vdW-DF2 missed our pass mark (0.2 eV and 25%, with differences under 50% off and 85% right in sign). RPBE met it. Trends between faces are barely tested. No measured case had a halogen, a precursor or a large ligand, or was on Mo or a silicide.", "That check is of clean faces. Among spectators only two values were checked, water's binding among O on Ru and CO's barrier to burning among O on Rh (with 0.44 of a layer, against the measured 0.5), and the mean absolute error was 0.18 eV (20% of the mean size) in rev-vdW-DF2, 0.33 (37%) in r²SCAN+rVV10, 0.18 (21%) in optB88-vdW and 0.27 (30%) in RPBE. These are too few for a pass.", "A lower arrangement may exist. A fragment that is no step's reactant has seldom had such a start.", "Of 161 random states and tops on covered faces, a search twice as long from another seed found one lower by over 0.1 eV for 29 (18%), by 1.12 eV at most, and only a higher one for 25. It found one for 1 of the 2 that had none.", "In 14 random cases with no spin in the narrower cells, VASP's r²SCAN+rVV10 gave the saddles' heights over their two ends within 0.008 eV of this program's on average (1.0% of their mean size), and 0.04 eV at worst."], "outcome": "The top is a saddle that was converged on DFT's forces, with a negative curvature along its mode. DFT relaxations from its two sides gave the structures before and after it. Those could stop at 0.05 eV/Å, so either may be a shelf and no true minimum.", "top_above_the_reactants_eV": {"covered": {"rev-vdW-DF2": 1.29, "r²SCAN+rVV10": 1.36, "optB88-vdW": 1.35, "RPBE": 1.44, "range": "0.15 eV, 11% of their mean size (0.07 eV without RPBE)"}, "clean": {"rev-vdW-DF2": 1.2, "r²SCAN+rVV10": 1.27, "optB88-vdW": 1.28, "RPBE": 1.28}}, "top_above_the_products_eV": {"covered": {"rev-vdW-DF2": 1.74, "r²SCAN+rVV10": 1.96, "optB88-vdW": 1.78, "RPBE": 1.8, "range": "0.22 eV, 12% of their mean size (0.22 eV without RPBE)"}, "clean": {"rev-vdW-DF2": 0.45, "r²SCAN+rVV10": 0.48, "optB88-vdW": 0.49, "RPBE": 0.43}}, "reaction_energy_eV": {"covered": {"rev-vdW-DF2": -0.45, "r²SCAN+rVV10": -0.6, "optB88-vdW": -0.43, "RPBE": -0.35, "range": "0.25 eV, 55% of their mean size (0.17 eV without RPBE)", "signs": "agree"}, "clean": {"rev-vdW-DF2": 0.76, "r²SCAN+rVV10": 0.79, "optB88-vdW": 0.79, "RPBE": 0.85}}, "rise_of_the_top_from_the_clean_face_eV": {"rev-vdW-DF2": -0.76, "r²SCAN+rVV10": -0.83, "optB88-vdW": -0.99, "RPBE": -0.84, "range": "0.23 eV, 27% of their mean size (0.23 eV without RPBE)", "signs": "agree"}, "rates": {"about": "By transition-state theory, at kT/h over the highest in free energy of the top and the two sides, with no tunnelling, diffusion or count of equivalent paths. Where two fragments meet, a constant is per site, and is to be multiplied by both coverages. The adsorbate's atoms vibrate harmonically on a rigid slab, with imaginary modes and those under 50 cm⁻¹ raised to that, which understates the entropy of what is loosely bound. They leave out the layer's own vibrations and the entropy of its arrangements.", "°C": [200, 300, 400], "forward": {"rev-vdW-DF2_zero_point_change_to_the_top_eV": -0.14, "rev-vdW-DF2_prefactor_over_the_top_at_300_°C_per_s": "7.8e+12", "log10_rate_constant_per_s": {"rev-vdW-DF2": [0.7, 2.9, 4.4], "r²SCAN+rVV10": [-0.1, 2.2, 3.9], "optB88-vdW": [0.0, 2.3, 4.0], "RPBE": [-1.0, 1.5, 3.2], "range": [1.7, 1.4, 1.2], "range_without_RPBE": [0.8, 0.7, 0.5]}}, "backward": {"rev-vdW-DF2_zero_point_change_to_the_top_eV": -0.06, "rev-vdW-DF2_prefactor_over_the_top_at_300_°C_per_s": "1.2e+13", "log10_rate_constant_per_s": {"rev-vdW-DF2": [-4.9, -1.7, 0.5], "r²SCAN+rVV10": [-7.2, -3.6, -1.1], "optB88-vdW": [-5.3, -2.1, 0.2], "RPBE": [-5.5, -2.2, 0.1], "range": [2.3, 1.9, 1.6], "range_without_RPBE": [2.3, 1.9, 1.6]}}}, "in_rev-vdW-DF2": {"apart": {"CH2*": "C to 2 Si", "CH*": "C to 3 Si", "H*": "H to 1 Si"}, "along_the_path": {"before": {"eV_against_the_top_on_the_structures_mesh": -0.79, "parting_C1–H3_Å": 1.1, "bonded": "C to 2 Si"}, "top": {"eV_against_the_top_on_the_structures_mesh": 0.0, "parting_C1–H3_Å": 1.77, "bonded": "C to 2 Si; H to 1 Si"}, "after": {"eV_against_the_top_on_the_structures_mesh": -1.45, "parting_C1–H3_Å": 2.76, "bonded": "C to 3 Si; H to 1 Si"}}, "at_the_top": {"bonds_to_the_slab_Å": {"C1–Si(l)": [1.84], "C1–Si(s)": [1.87], "H3–Si(l)": [1.54]}, "own_bonds_Å": {"C1–H2": 1.09}, "bader_charge_e": -1.93, "bader_charges_e": {"C1": -1.53, "H2": 0.07, "H3": -0.47}, "work_function_eV": {"the_layer_alone": 4.72, "with_it": 4.57}, "wavenumbers_cm-1": "767i 276 559 606 619 777 863 1806 3064", "structure_Å": "C1 0.00 0.00 1.58; H2 0.25 -0.29 2.61; H3 -1.68 -0.38 2.02; Si(s) 0.57 -0.81 0.00; Si(l) -0.17 1.71 0.90; Si(l) -2.55 -1.16 1.01"}}, "run_times": ["a search for a fragment's layers with the learned potential PET-MAD (132 atoms): 5,184 s on 16 vCPUs (AMD EPYC).", "anneals by molecular dynamics, and relaxations with a learned potential, and not DFT (108 atoms): 85 s on one shared H100.", "relaxations with a learned potential, and not DFT (108 atoms): 2 s on one shared H100.", "rev-vdW-DF2 relaxation of a slab in our DFT code, 5 runs (108 atoms): 117 to 162 s each on 16 vCPUs (AMD EPYC, Intel Xeon).", "rev-vdW-DF2 single point on a slab in our DFT code, with a search for lower electronic states, 4 runs (108 to 111 atoms): 108 to 568 s each on 16 vCPUs (AMD EPYC, Intel Xeon).", "a search for a fragment's poses with the learned potential PET-MAD (111 atoms): 156 s on 16 vCPUs (AMD EPYC).", "a search for a step's saddles with the learned potential PET-MAD (111 atoms): 1,154 s on 16 vCPUs (AMD EPYC).", "rev-vdW-DF2 search for a saddle and its ends in our DFT code, with the learned potential PET-MAD choosing the steps (111 atoms): 1,574 s on 16 vCPUs (Intel Xeon).", "r²SCAN+rVV10 single point on a slab in our DFT code, with a search for lower electronic states, 2 runs (108 to 111 atoms): 137 to 245 s each on 16 vCPUs (AMD EPYC, Intel Xeon).", "optB88-vdW single point on a slab in our DFT code, with a search for lower electronic states, 2 runs (108 to 111 atoms): 44 to 57 s each on 16 vCPUs (AMD EPYC, Intel Xeon).", "RPBE single point on a slab in our DFT code, with a search for lower electronic states, 2 runs (108 to 111 atoms): 56 to 65 s each on 16 vCPUs (AMD EPYC, Intel Xeon).", "rev-vdW-DF2 force constants of an adsorbate by finite differences in our DFT code (111 atoms): 1,497 s on 16 vCPUs (Intel Xeon)."]}